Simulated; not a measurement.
{"formula": "ScMn6Sn6", "space_group": "P6/mmm", "property": "dilute substitutional solute", "of": {"solute": "Si"}, "method": {"name": "r²SCAN supercell, relaxed in a fixed cell and corrected for its strain", "program": "dft", "known_error": "In pure non-magnetic metals, plain r²SCAN missed 22 measured heats of solution by 0.13 eV on average and up to 0.5, 32 changes of volume by 0.6 Å³ and up to 3.8, with transition metals' the worst, and 18 bindings with a vacancy by 0.07 eV and up to 0.2, and all three heats at saturation were 0.3 to 0.7 eV too high; no compound was checked; no magnet was checked in this functional."}, "notes": ["One atom of Si took the place of one of Sn or Mn or Sc in an antiferromagnetic supercell of 52 atoms that repeats every 10.6 Å, and the atoms were relaxed in the fixed cell. Each of six unlike sites was calculated.", "An element's sites are numbered in the order in which the structure lists them.", "The values leave out spin–orbit coupling.", "The remaining notes are on the crystal's structure and ground state.", "r²SCAN can give a metal moments that are too large, or that the real one lacks, and can choose the wrong order.", "r²SCAN's large moments on Mn made several metals' volumes over 5% too large in our tests."], "caution": "Some of these results are doubtful; see the notes after them.", "structure": {"cell": {"a": 5.57, "c": 9.061}, "sites": [["Sc", "1a", 0, 0, 0], ["Mn", "6i", 0.5, 0, 0.2466], ["Sn", "2c", "1/3", "2/3", 0], ["Sn", "2d", "1/3", "2/3", 0.5], ["Sn", "2e", 0, 0, 0.3324]], "relaxed_in": "r²SCAN", "starting_structure": "a calculated one from the Materials Project"}, "values": {"replaces": "Sn", "site": ["Sn", "2c", "1/3", "2/3", 0], "heat_of_solution_from_its_element_eV": -0.29, "chemical_potential_of_the_replaced_atom_for_that_heat_from_its_element_eV": -0.03, "heat_of_solution_at_saturation_eV": 0.58, "change_of_volume_Å3_per_solute_atom": -12.2}, "ground_state": {"method": "r²SCAN", "program": "dft", "energy_above_hull_meV_per_atom": 3, "magnetic_order": "antiferromagnetic", "kind_of_order_is_decided_in_this_method": false}, "notes_on_the_results": {"notes": ["Its heat of solution on Sn1 is −0.29 eV, counted from Si (space group Fd-3m), so dissolving it gives off heat. That is for the growth of the host that favours the solute most, with a chemical potential, counted from the element at 0 K, of −0.03 eV for Sn, in equilibrium with solid ScSn₂ from the Materials Project and solid ScSn (structure by analogy). The heat would be 0.25 eV on Sn2, 0.36 eV on Sn3, 1.19 eV on Mn, 1.20 eV on Mn and 1.54 eV on Sc, in the growth that favours each. So those differences needn't be site preferences. The Si prefers the site of Sn1 to that of Mn by 1.50 eV where the host is grown poorest in Sn, and the site of Sn1 to that of Mn by 1.45 eV where it is poorest in Mn or Sc. At saturation the heat on Sn1 is 0.58 eV, with chemical potentials, counted from the elements at 0 K, of −0.84 eV for Si and 0.00 eV for Sn, in equilibrium with elemental Sn, solid Mn₃Sn₂ from the Materials Project and solid Mn₅Si₃ from the Materials Project. The higher the heat at saturation, the less dissolves.", "With the Si on Sn1, relaxing moves the nearest atoms: 6 Mn by 0.14 Å inwards on average; 3 Sc by 0.17 Å inwards on average; 3 Sn by 0.05 Å outwards. The Si stays on the site, and as nearest neighbours has 6 Mn at 2.56 to 2.67 Å, 3 Sc at 3.01 to 3.07 Å and 3 Sn at 3.23 to 3.34 Å. By the cell's stress and the host's bulk modulus, each atom of Si would shrink the crystal by 12.2 Å³, or 65% of a mean atom's volume. For the fixed cell's strain, 0.02 eV has been taken off its energy there. For a large misfit, larger cells changed the heats by up to 0.2 eV in our three tests, and may change them by more. The Si has next to no moment.", "On Sn2 the Si would change the volume by −12.0 Å³, has a moment of 0.12 μB, and has 6 Mn at 2.67 to 2.72 Å and 3 Sn at 3.08 to 3.27 Å. On Sn3 it would change the volume by −10.4 Å³, has next to no moment, and has 6 Mn at 2.67 to 2.86 Å, 1 Sc at 2.78 Å and 1 Sn at 2.93 Å. On Mn it would change the volume by +1.4 Å³, has next to no moment, and has 4 Mn at 2.60 to 2.67 Å and 6 Sn at 2.76 to 3.04 Å. On Mn it would change the volume by +2.5 Å³, has next to no moment, and has 4 Mn at 2.52 to 2.83 Å and 6 Sn at 2.81 to 3.19 Å. On Sc it would change the volume by +9.8 Å³, ends 1.00 Å off the site, has next to no moment, and has 3 Mn at 2.57 to 3.00 Å and 4 Sn at 2.63 to 2.91 Å.", "No site between the atoms was calculated. Each cell was relaxed again after the Si had been pushed 0.3 Å off its place, so that no symmetry could hold it. That lowered the cell's energy by 0.48 eV for the lone Si on Sc, and the results above are for that form. A lower form may still have been missed. Zero-point motion and the entropy of vibrations are left out.", "The remaining notes are on the crystal's structure and ground state.", "The magnetic order is undecided, since the lowest states are too close to rank with confidence.", "In its magnetic order, a distortion strains the crystal by up to 0.7% and shifts atoms by up to 0.03 Å, which is averaged out in the structure that is given."]}, "run_times": {"this_property": ["Choice of a supercell: 3 s on 16 vCPUs (Intel Xeon).", "r²SCAN single point (26 atoms, 360 k-points, spin-polarised): 7 s on one H100 GPU.", "r²SCAN single point, 9 runs (spin-polarised): from 2.0 min (26 atoms, 360 k-points) to 14 min (52 atoms, 180 k-points) on 16 vCPUs, summing to 79 min.", "r²SCAN relaxation in a fixed cell, 19 runs (52 atoms, 3×3×3 k-mesh, spin-polarised): from 98 s (4 steps) to 9.0 min (12 steps) on 16 vCPUs, summing to 69 min.", "Together these used 39 vCPU-hours and 7 s of an H100.", "Its runs, timed or not, include those on the perfect crystal, but not any shared ones behind its elements' energies and its competing phases."]}}